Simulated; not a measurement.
{"material": "amorphous Hf₀.₆Zr₀.₄O₂ on GaN", "family": "amorphous insulators on GaN and silicon carbide", "design": {"channel": "GaN", "host": "Hf", "guest": "Zr", "share": 0.4, "nitrogen": 0}, "what": "one cell of amorphous Hf₀.₆Zr₀.₄O₂", "formula": "Hf20Zr13O66", "method": "Quenched from the melt with the learned potential PET-MAD, which also gave the vibrations, and relaxed with its cell in r²SCAN (our DFT code). The gap with vibrations is from one snapshot, so its difference from the gap at rest is noisy. A gap is at Γ. It passes over one filled level for every 20 anions, and up to as many empty ones that are spread over fewer than ten atoms. The optical permittivity is from r²SCAN in VASP.", "check_against_measurements": {"summary": "Barriers for holes were compared with 18 photoemission values from three groups, mostly of simple oxides on GaN. A change of insulator within one group's values was 0.63 eV off, against 1.03 eV for predicting no change, but among the metal oxides alone it was hardly better than predicting no change. Barriers for electrons failed the same check (1.6 eV off, no better than no change), and oxynitrides, the interface's own dipole and the other properties are unchecked.", "properties": {"barrier for holes": {"bar": "missed, with an error in a change of 0.63 eV, where 0.5 was allowed and predicting no change gives 1.03", "least_change_taken_as_resolved": "0.65 eV"}}, "failed": {"barrier for electrons": "an error in a change of 1.63 eV, against a bar of 0.50 and 1.60 for predicting no change"}}, "known_limit": "Against 12 measured cases on GaN and SiC, ten of this method's conduction edges were within about 0.8 eV, as often high as low. MgO's was about 3 eV too low, and that of an oxide of Al and Ti 1.5 eV too high. So a change in the barrier for electrons between insulators was no better than predicting none.", "caveats": ["By our own rule, a cell is partly crystallised if its cations' strongest Bragg peak is over half a perfect crystal's. Glassy ones have 0.15 to 0.4 of it, and some lie between.", "The hybrid's gaps of these glasses can miss those of real films by about 2 eV either way. Silica's is 9.9 eV against a measured 8.9 (Afanas'ev and Stesmans, 2000), and MgO's barriers on GaN are 2.3 eV for holes and 0.1 for electrons, against a measured 1.2 and 2.8 (Supardan and colleagues, 2019)."], "quench_ps": 14.4, "partly_crystallised": false, "density_g_cm3": 7.442, "optical_permittivity_zz": 4.297, "gap_ev": {"r2scan": 3.902, "hse06": 4.966, "dielectric_dependent_pbe0": 5.569, "dielectric_dependent_pbe0_with_vibrations": 5.525}, "cations": {"Hf": {"anions_around": 6.4, "median_bond_angstrom": 2.098}, "Zr": {"anions_around": 6.385, "median_bond_angstrom": 2.104}}, "largest_force_left_ev_angstrom": 0.021, "structure_from_learned_potential": {"lattice_angstrom": [[10.926, 0.0, 0.0], [0.0, 10.926, 0.0], [0.0, 0.0, 10.926]], "sites_fractional": [["O", 0.3299, 0.7829, 0.1634], ["Hf", 0.1146, 0.1332, 0.2514], ["Hf", 0.6315, 0.548, 0.0041], ["O", 0.2917, 0.1507, 0.3113], ["O", 0.7819, 0.8701, 0.725], ["O", 0.4341, 0.2534, 0.5113], ["O", 0.1403, 0.1821, 0.0698], ["Hf", 0.3717, 0.0691, 0.5746], ["O", 0.5888, 0.8236, 0.8897], ["O", 0.2513, 0.9841, 0.4564], ["Zr", 0.8597, 0.8133, 0.5521], ["O", 0.6515, 0.2478, 0.1509], ["O", 0.8878, 0.2167, 0.9988], ["O", 0.9938, 0.4887, 0.146], ["O", 0.0956, 0.6313, 0.8961], ["Hf", 0.5878, 0.8921, 0.0697], ["O", 0.1811, 0.3965, 0.957], ["O", 0.014, 0.295, 0.7817], ["Hf", 0.8167, 0.3082, 0.845], ["O", 0.5294, 0.7498, 0.6614], ["O", 0.1086, 0.5803, 0.376], ["Hf", 0.5766, 0.3268, 0.6125], ["O", 0.6381, 0.7773, 0.4255], ["O", 0.4962, 0.9727, 0.2078], ["Zr", 0.9483, 0.6218, 0.021], ["O", 0.6819, 0.3685, 0.9492], ["O", 0.0305, 0.8396, 0.5996], ["O", 0.7844, 0.6458, 0.9265], ["Zr", 0.6231, 0.397, 0.2819], ["O", 0.1594, 0.3563, 0.4544], ["Hf", 0.4904, 0.6581, 0.4941], ["Zr", 0.4244, 0.4958, 0.7911], ["O", 0.6026, 0.7031, 0.1123], ["O", 0.1825, 0.3499, 0.224], ["O", 0.4937, 0.5022, 0.6081], ["O", 0.9216, 0.3293, 0.4714], ["O", 0.21, 0.9895, 0.1672], ["Hf", 0.3394, 0.9355, 0.2944], ["O", 0.2764, 0.6745, 0.5825], ["O", 0.8822, 0.791, 0.3724], ["O", 0.5123, 0.0129, 0.6983], ["Zr", 0.4228, 0.8565, 0.8012], ["Hf", 0.263, 0.6551, 0.2896], ["O", 0.7655, 0.9715, 0.5144], ["O", 0.3619, 0.6732, 0.8579], ["Zr", 0.8662, 0.1499, 0.479], ["Hf", 0.995, 0.837, 0.2323], ["O", 0.3897, 0.2238, 0.0229], ["Zr", 0.1898, 0.5171, 0.5433], ["Zr", 0.2753, 0.0609, 0.999], ["O", 0.7537, 0.3879, 0.6888], ["Hf", 0.8338, 0.4775, 0.5448], ["O", 0.5791, 0.5737, 0.348], ["O", 0.6769, 0.1738, 0.5757], ["Zr", 0.0118, 0.4281, 0.3257], ["O", 0.7862, 0.6492, 0.6136], ["O", 0.2846, 0.8795, 0.9331], ["O", 0.4909, 0.3211, 0.7763], ["O", 0.3778, 0.7705, 0.3939], ["O", 0.9335, 0.4481, 0.924], ["Zr", 0.6397, 0.9605, 0.3669], ["Hf", 0.3216, 0.3172, 0.3759], ["O", 0.7105, 0.8789, 0.2163], ["Zr", 0.687, 0.7141, 0.7695], ["O", 0.0822, 0.7511, 0.0917], ["Hf", 0.2467, 0.7143, 0.0039], ["O", 0.0161, 0.5149, 0.6305], ["Hf", 0.1969, 0.8311, 0.5355], ["Hf", 0.0281, 0.3265, 0.0538], ["O", 0.1606, 0.0709, 0.8601], ["Hf", 0.7214, 0.686, 0.2721], ["Hf", 0.8138, 0.1278, 0.1507], ["Hf", 0.3186, 0.3869, 0.0861], ["O", 0.7534, 0.1145, 0.3274], ["O", 0.8698, 0.7161, 0.157], ["O", 0.4553, 0.4728, 0.99], ["O", 0.4676, 0.0182, 0.9557], ["Hf", 0.0872, 0.4691, 0.8049], ["O", 0.9587, 0.2585, 0.2236], ["O", 0.6983, 0.1623, 0.8325], ["Zr", 0.5745, 0.1963, 0.9827], ["O", 0.6778, 0.3865, 0.4581], ["O", 0.8565, 0.539, 0.3712], ["O", 0.7157, 0.5033, 0.1671], ["O", 0.4773, 0.0029, 0.435], ["Hf", 0.0805, 0.1384, 0.7196], ["O", 0.5929, 0.5648, 0.8217], ["O", 0.2232, 0.1659, 0.6219], ["O", 0.6933, 0.0438, 0.039], ["O", 0.442, 0.37, 0.2405], ["O", 0.3397, 0.5236, 0.4077], ["O", 0.959, 0.0091, 0.1805], ["O", 0.0175, 0.0894, 0.4066], ["Zr", 0.6967, 0.0371, 0.696], ["O", 0.2999, 0.9145, 0.6693], ["O", 0.2674, 0.5655, 0.1273], ["O", 0.9051, 0.1052, 0.6606], ["O", 0.2481, 0.4584, 0.7151], ["O", 0.1507, 0.8092, 0.3392]]}, "structure_after_r2scan": {"lattice_angstrom": [[10.618, 0.362, -0.403], [0.362, 11.215, -0.03], [-0.403, -0.03, 10.916]], "sites_fractional": [["O", 0.3268, 0.7595, 0.1706], ["Hf", 0.1361, 0.0869, 0.2788], ["Hf", 0.6252, 0.557, 0.0001], ["O", 0.2637, 0.1851, 0.374], ["O", 0.7896, 0.8549, 0.725], ["O", 0.4442, 0.2559, 0.5217], ["O", 0.1776, 0.1808, 0.1162], ["Hf", 0.3714, 0.0877, 0.5341], ["O", 0.5726, 0.8366, 0.8585], ["O", 0.2708, 0.9736, 0.4131], ["Zr", 0.8647, 0.7949, 0.5594], ["O", 0.6674, 0.2548, 0.1522], ["O", 0.9047, 0.2145, 0.0083], ["O", 0.9793, 0.4717, 0.1576], ["O", 0.0825, 0.6239, 0.9035], ["Hf", 0.6035, 0.9203, 0.0285], ["O", 0.1836, 0.3791, 0.9674], ["O", 0.0113, 0.2942, 0.7753], ["Hf", 0.8268, 0.3129, 0.8558], ["O", 0.524, 0.7447, 0.6402], ["O", 0.078, 0.5877, 0.3759], ["Hf", 0.5927, 0.3046, 0.6353], ["O", 0.5787, 0.8131, 0.3231], ["O", 0.4836, 0.9713, 0.146], ["Zr", 0.9475, 0.6076, 0.0326], ["O", 0.6914, 0.3851, 0.951], ["O", 0.0485, 0.7629, 0.5742], ["O", 0.7813, 0.6389, 0.9214], ["Zr", 0.6365, 0.384, 0.2887], ["O", 0.1577, 0.3935, 0.482], ["Hf", 0.4662, 0.6278, 0.5057], ["Zr", 0.4137, 0.487, 0.7942], ["O", 0.608, 0.7247, 0.0913], ["O", 0.1967, 0.3826, 0.2377], ["O", 0.4842, 0.4819, 0.6193], ["O", 0.9261, 0.3168, 0.4885], ["O", 0.2496, 0.9808, 0.1772], ["Hf", 0.3923, 0.8952, 0.2847], ["O", 0.2836, 0.6873, 0.6061], ["O", 0.8283, 0.7927, 0.3718], ["O", 0.5293, 0.0406, 0.6514], ["Zr", 0.3893, 0.8108, 0.777], ["Hf", 0.2244, 0.6538, 0.2804], ["O", 0.7712, 0.9607, 0.5195], ["O", 0.3297, 0.6615, 0.858], ["Zr", 0.8888, 0.1411, 0.4891], ["Hf", 0.9506, 0.8373, 0.227], ["O", 0.4043, 0.2352, 0.0446], ["Zr", 0.1508, 0.5631, 0.5577], ["Zr", 0.3129, 0.0655, 0.0246], ["O", 0.7499, 0.4026, 0.7014], ["Hf", 0.8196, 0.4664, 0.5479], ["O", 0.5853, 0.5837, 0.3793], ["O", 0.7148, 0.1727, 0.5726], ["Zr", 0.0109, 0.4143, 0.3403], ["O", 0.7704, 0.649, 0.5999], ["O", 0.3079, 0.8741, 0.9359], ["O", 0.4879, 0.3152, 0.7969], ["O", 0.3463, 0.7574, 0.4046], ["O", 0.9392, 0.4421, 0.9331], ["Zr", 0.6709, 0.9672, 0.3524], ["Hf", 0.3179, 0.3479, 0.3974], ["O", 0.7516, 0.934, 0.1796], ["Zr", 0.6841, 0.7117, 0.7622], ["O", 0.0637, 0.7517, 0.0995], ["Hf", 0.2328, 0.7247, 0.0039], ["O", 0.9934, 0.5188, 0.643], ["Hf", 0.2026, 0.8407, 0.511], ["Hf", 0.0471, 0.3123, 0.079], ["O", 0.1805, 0.085, 0.8877], ["Hf", 0.6953, 0.6764, 0.2652], ["Hf", 0.8206, 0.1209, 0.147], ["Hf", 0.3272, 0.3971, 0.1011], ["O", 0.7749, 0.1185, 0.3299], ["O", 0.8526, 0.6963, 0.1635], ["O", 0.4534, 0.4747, 0.994], ["O", 0.4833, 0.0551, 0.9298], ["Hf", 0.082, 0.4608, 0.8157], ["O", 0.9862, 0.2442, 0.248], ["O", 0.6974, 0.1899, 0.7997], ["Zr", 0.5692, 0.2169, 0.9609], ["O", 0.6654, 0.3753, 0.4735], ["O", 0.8378, 0.5093, 0.3694], ["O", 0.6776, 0.5107, 0.175], ["O", 0.4991, 0.0254, 0.3915], ["Hf", 0.1026, 0.1398, 0.7341], ["O", 0.5633, 0.5915, 0.8227], ["O", 0.2327, 0.1636, 0.6262], ["O", 0.7077, 0.0684, 0.0011], ["O", 0.4501, 0.3763, 0.2646], ["O", 0.3194, 0.5397, 0.4128], ["O", 0.9801, 0.0058, 0.1766], ["O", 0.0305, 0.0391, 0.427], ["Zr", 0.7093, 0.0347, 0.6913], ["O", 0.2933, 0.925, 0.6525], ["O", 0.248, 0.5698, 0.1152], ["O", 0.9408, 0.0736, 0.6674], ["O", 0.2349, 0.4722, 0.7188], ["O", 0.1115, 0.8071, 0.3336]]}, "run_times": ["r²SCAN and HSE06 on the channel's crystal in our DFT code (4 atoms): 11 s on 16 vCPUs (Intel Xeon).", "melt, quench and vibrations of the glass with PET-MAD, 6 runs (99 atoms): 1,323 to 3,395 s each on 4 vCPUs (AMD EPYC, Intel Xeon).", "r²SCAN relaxation of the glass in our DFT code, 6 runs (99 atoms): 97 to 280 s each on 16 vCPUs (AMD EPYC, Intel Xeon).", "levels of the glass in our DFT code, once with HSE06 and twice with dielectric-dependent PBE0, 6 runs (99 atoms): 339 to 911 s each on 16 vCPUs (AMD EPYC, Intel Xeon).", "melt and quench of the insulator on the channel with PET-MAD, 10 runs (282 atoms): 814 to 1,412 s each on 16 vCPUs (AMD EPYC, Intel Xeon).", "r²SCAN relaxation of the stack in our DFT code, 10 runs (372 atoms): 387 to 1,200 s each on 16 vCPUs (AMD EPYC, Intel Xeon)."]}